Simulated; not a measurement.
{"formula": "SrAl2Sb2O7", "space_group": "R32", "property": "second-order optical susceptibility", "method": {"name": "r²SCAN perturbation theory to third order, for the electrons at low frequency with the ions held", "program": "The DFT code, with our own scripts for the figures over directions", "known_error": "In our tests on 17 crystals with gaps over 1.5 eV in r²SCAN, a main entry was typically 15% from the one measured with infrared light and at worst 3 times it, in NaNO₂, and small entries were far rougher."}, "notes": ["The response has local fields but no excitons, and keeps r²SCAN's own gap, which is about 3.7 eV on its k-mesh, though a mesh can miss the band edges.", "d is half of χ⁽²⁾, in Voigt's notation with x along a and z along c. Symmetry, and Kleinman's at low frequency, gives the entries that aren't listed, and all change sign in the inverted crystal.", "A powder's d is Kurtz and Perry's root mean square over orientations, which ignores phase matching. The largest d is a size, without its sign.", "Miller's ratio is the powder's d over the cube of the mean linear susceptibility.", "The values leave out spin–orbit coupling.", "The remaining notes are on the crystal's structure and ground state.", "The gap in r²SCAN is typically 20 to 30% too narrow, by our tests."], "values": {"powder_d_pm_per_V": 1.73, "largest_d_with_pump_and_harmonic_polarised_alike_pm_per_V": 2.51, "light_polarised_for_that_d": "along a", "d_pm_per_V": {"d11": -2.51}, "refractive_indices_for_light_polarised": {"across c": 1.861, "along c": 1.727}, "miller_ratio_pm_per_V": 0.142}, "structure": {"cell": {"a": 5.36, "c": 23.355}, "sites": [["Sr", "3a", 0, 0, 0], ["Al", "6c", 0, 0, 0.4263], ["Sb", "6c", 0, 0, 0.2214], ["O", "3b", 0, 0, 0.5], ["O", "18f", -0.0002, 0.613, 0.0672]], "relaxed_in": "r²SCAN", "starting_structure": "a calculated one, made by putting other elements into a structure from the Materials Project or the Crystallography Open Database and relaxing it with the learned potential PET-OMat"}, "ground_state": {"method": "r²SCAN", "program": "dft", "energy_above_hull_meV_per_atom": 25, "magnetic_order": "none"}, "run_times": {"this_property": ["r²SCAN DFPT Raman tensors and χ⁽²⁾ with their ground state (12 atoms, 3×3×3 k-mesh, 4×4×4 k-mesh for the density and further k-points of its own for the field's response): 58 s on 16 vCPUs (Intel Xeon)."]}}